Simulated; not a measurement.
{"formula": "Nb2Fe3Sn", "space_group": "P6_3/mmc", "property": "magnetocrystalline anisotropy and orbital moments", "method": {"name": "r²SCAN with spin–orbit coupling, in the projected form, by second variation, summed by tetrahedra, without the spins' canting", "program": "dft", "known_error": "On 20 ferromagnetic metals in our tests, given their measured structures and orders, it had the measured easy direction for 16 and the anisotropy constant within a factor of two for 10, but another order can reverse its sign. r²SCAN has no unique form for spins that can tilt. On 60 random magnets with small cells, in the DFT code but with smearing, older PAW data and coarser k-meshes, the spin–orbit part in its multicollinear form, which we trust less, differed from the projected form's by a median of 21%, and had the other sign for 6."}, "notes": ["The anisotropy is for 0 K, and includes the dipolar energy. We haven't tested the orbital moments against measurements.", "The remaining notes are on the crystal's structure and ground state.", "r²SCAN puts the magnetic metals Cr, Fe and Co too low in energy beside many of their compounds, so one that has been made can seem unstable, most of all where that element is among its competing phases.", "r²SCAN can give a metal moments that are too large, or that the real one lacks, and can choose the wrong order."], "values": {"anisotropy_constant_MJ_per_m3": 1.22, "anisotropy_energy_meV_per_magnetic_atom": 0.23, "easy_axis": "c", "direction_is_clear_of_the_k_point_error": true, "orbital_moments_μB": {"spins along c": {"Nb": 0.002, "Fe": 0.054}, "spins along a": {"Nb": -0.009, "Fe": 0.058}}}, "structure": {"cell": {"a": 4.978, "c": 8.506}, "sites": [["Nb", "4f", "1/3", "2/3", 0.0657], ["Fe", "6h", 0.8243, 0.6486, 0.25], ["Sn", "2a", 0, 0, 0]], "relaxed_in": "r²SCAN", "starting_structure": "a calculated one from the Alexandria database"}, "ground_state": {"method": "r²SCAN", "program": "dft", "energy_above_hull_meV_per_atom": 58, "magnetic_order": "antiferromagnetic"}, "notes_on_the_results": {"notes": ["In the calculated order, spins are parallel out to 4.31 Å, and opposed in all of the Fe–Fe pairs at 4.51 Å and in none at 4.98 Å. The real crystal's pattern can be another.", "Spin–orbit coupling is added to the collinear state by second variation. In r²SCAN the spin moments within atomic spheres are Nb ±0.25, Fe ±2.63 μB.", "The easy axis is c. Spins at right angles to it, along a, cost 0.231 meV per magnetic atom more, so K = 1.22 MJ/m³, to within about 0.11 from the k-points and how they are summed.", "In meV per magnetic atom, the energy along a less that along c is made of +0.310 from spin–orbit coupling in second variation with smearing, +0.040 from removing the smearing and −0.119 from the dipolar fields between the atoms (without a sample's shape). Half the change in each element's spin–orbit energy is Nb +0.052, Fe +0.170, Sn +0.071. That splits what two elements cause together equally between them, and would add up to the first part if second order were exact.", "Orbital moments are means over a site's atoms, projected on orthogonalised (Löwdin) atomic orbitals, in second variation, and positive where parallel to the atom's spin.", "The dipolar part is summed over the spin density of the run without spin–orbit coupling. It leaves out each atom's field on itself, taking an atom to be all the points that lie nearest to it. With touching spheres as the atoms, it would be −0.116 meV per magnetic atom, in place of −0.119.", "In its projected form, r²SCAN sees the spin density only along the direction that is being tested, so a tilt of the spins away from that direction has no exchange field. Symmetry lets the spins cant when they lie along some of these directions. The projected form leaves out the energy of that canting, which can exceed the whole anisotropy, and reverse its sign.", "The finest k-mesh has 8,640 points. The directions' energies are summed on it by tetrahedra, which have no smearing but converge more slowly with the k-mesh. The density, the spin and orbital moments and the elements' shares have a Gaussian smearing of 0.1 eV. The PAW data and the cutoff, of 561 eV, are the defaults of the DFT code."]}, "run_times": {"this_property": ["r²SCAN single point (12 atoms, 320 k-points, spin-polarised): 64 s on 4 vCPUs (Intel Xeon).", "NumPy and SciPy, dipolar sum over the spin density: 11 s on 4 vCPUs (Intel Xeon).", "r²SCAN single point with force-theorem magnetic anisotropy, continued from the converged state, 2 runs (12 atoms, 320 k-points, spin-polarised): 8.7 min (2,560-point k-mesh for the non-self-consistent bands) and 17 min (8,640-point k-mesh for the non-self-consistent bands) on 4 vCPUs (Intel Xeon).", "Together these used 1.8 vCPU-hours."]}}